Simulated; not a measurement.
{"material": "GaSe-type Ga₂SSe (S–Ga–Ga–Se from the bottom) on GaSe-type Ga₂SSe (Se–Ga–Ga–S from the bottom), parallel", "series": ["One layer on GaSe-type Ga₂SSe (Se–Ga–Ga–S from the bottom), parallel, on a common lattice: the upper layer changes", "GaSe-type Ga₂SSe (S–Ga–Ga–Se from the bottom) on one layer, parallel, on a common lattice: the lower layer changes", "Bilayers of one compound, of GaSe's type, in which one layer is the mirror image of the other: the compound changes"], "method": "Plane-wave PAW DFT in VASP, with static nuclei and a dipole correction, for a free-standing stack. It's relaxed in r²SCAN+rVV10 at 480 eV and 12×12 k-points, and again in each of rev-vdW-DF2, optB86b-vdW and LDA, on that method's own lattice. The lattice is the lone layer's. HSE06-D3(BJ) gives single points on the r²SCAN+rVV10 structures, at 350 eV and 9×9 k-points. Levels are generalised Kohn–Sham ones, on the mesh and the lines of symmetry, or for HSE06 on its mesh and at the main method's edges and valleys. Spin–orbit coupling is left out unless it's named, and starts with spin were tried in r²SCAN+rVV10. Each layer's type of structure is assumed, and it may never have been made in that form. The whole upper layer is shifted along the cell's long diagonal, and at each shift only its mean place in the plane is held. Each stacking keeps its symmetry, which in the hollows is threefold. Barriers and stresses are read from a Fourier series through those energies and slopes. Real bilayers switch by moving their walls, so the barrier gives no coercive field. The FFT grids are set by hand, so that compared runs share them, and VASP warns wherever one is under its accurate size.", "definitions": "In the eclipsed stacking the facing anions lie over each other, and the hollow ones are a third and two thirds of the cell's long diagonal from it. A stacking's letters are its planes' sites from the bottom, with capitals for the anions and a space between layers. Two layers are parallel if the sites run the same way from the first plane of each to its second. The binding energy is against the layers alone on the same lattice, per area of one interface, and a spacing is between the facing planes of atoms. The potential's step is the electrostatic potential in the vacuum above less that below, and so is positive where the dipole points up. An electron's vacuum level is that much higher below than above. The polarisation is the dipole per area, which is ε₀ times the step. The moved electrons are those that cross the middle of a gap as the layers are put together.", "known_errors": ["Against measurements, r²SCAN+rVV10's mean absolute error, as a share of their mean, is 16% for the steps of BN's and four dichalcogenides' parallel stacks of 2 to 6 layers (chiefly Wang et al., arXiv:2108.07659, and Cao et al., arXiv:2407.20303; 14 values, mostly too low; 18% in changes between like cases, with 13 of 16 the right way; mark met); 2.8% for a BN bilayer's steps up to 1.7 GPa (arXiv:2609.30491; 5 values, mostly too high; 13% in changes between like cases, with 10 of 10 the right way; mark met); 6% for the splittings at K between the layers of WSe₂ (2 values; 36% in changes between like cases, with 1 of 1 the right way; mark met); 7% for bilayers' shear modes (10 values, mostly too low; 29% in changes between like cases, with 4 of 4 the right way; mark met); 6% for their breathing modes (7 values, mostly too low; 48% in changes between like cases, with 5 of 5 the right way; mark met); 51% for a shear wall's width in WS₂ (Weston et al., arXiv:1911.12664, who don't define it; 1 value, too high; mark missed); 0.3% for hexagonal layers' lattice constants, against their bulk crystals' (11 values, mostly too high; 2.2% in changes between like cases, with 53 of 53 the right way; mark met); 1.6% for the distances between layers' middles, against their bulk crystals' (13 values, mostly too high; 3.4% in changes between like cases, with 67 of 67 the right way; mark met). The marks are our own, and were set beforehand.", "Barriers and binding energies weren't checked against measurements. In an early sample of these bilayers, the bridge's energy differs from the RPA's by 6% (40 cases, and 30% at worst) in r²SCAN+rVV10, and by 77% (40 cases, mostly above, and 124% at worst) in HSE06-D3(BJ). Neither the RPA nor HSE06-D3(BJ) has its own spacings, on which that energy depends steeply.", "The LDA has no long-range dispersion. Its binding energies in an early sample of bilayers differ from r²SCAN+rVV10's by 34% (144 cases, mostly below, and 50% at worst).", "In an early sample, Quantum ESPRESSO differs from VASP by 7% (47 cases, mostly below, and at worst −9.9 against +1.9 mV) in the step, and 11% (56 cases, mostly below, and 18% at worst) in the bridge's energy. Each such percentage is the sum of the differences' sizes over the sum of the values'. A later case can differ by more than the sample's worst.", "A Janus layer's own step differs between the codes through Quantum ESPRESSO's potentials, which were made for PBE. In one MoSSe layer its step is 11% under VASP's with PseudoDojo's and 5% over with SG15's, while harder potentials move VASP's by under 2%.", "Band edges and gaps weren't checked against measurements. These methods' gaps, HSE06's included, are usually under a free layer's quasiparticle gap."], "layers_from_the_bottom": [{"layer": "GaSe-type Ga₂SSe (Se–Ga–Ga–S from the bottom)", "structure": "of GaSe's type", "r²SCAN+rVV10": {"own_lattice_constant_A": 3.664, "strain_percent": 0.0, "size_of_its_own_step_V": 0.216}}, {"layer": "GaSe-type Ga₂SSe (S–Ga–Ga–Se from the bottom)", "structure": "of GaSe's type", "r²SCAN+rVV10": {"own_lattice_constant_A": 3.664, "strain_percent": 0.0, "size_of_its_own_step_V": 0.216}}], "symmetry": "The two hollow stackings are each other's mirror images, with the same energy and opposite dipoles. So only the first is listed, and the bridge and the eclipsed stacking have no vertical dipole.", "lattice_constant_A": {"r²SCAN+rVV10": 3.664, "rev-vdW-DF2": 3.693, "optB86b-vdW": 3.684, "LDA": 3.62}, "binding_energy_in_the_lower_hollow_meV_per_A2": {"r²SCAN+rVV10": 15.08, "LDA": 8.7}, "stackings": {"first hollow": {"sites": "AbbA BccB", "spacing_A": {"r²SCAN+rVV10": 3.152, "rev-vdW-DF2": 3.092, "optB86b-vdW": 3.09, "LDA": 2.974}, "potential's_step_mV": {"r²SCAN+rVV10": -3.6, "rev-vdW-DF2": -8.7, "optB86b-vdW": -8.4, "LDA": -15.3, "HSE06-D3(BJ)": 0.4}, "upward_force_left_on_the_upper_layer_eV_per_A_per_cell": {"HSE06-D3(BJ)": -0.061}, "electrons_moved_up_1e12_per_cm2": {"r²SCAN+rVV10": [0.45]}, "rise_of_the_mean_potential_at_the_atoms_between_the_layers_mV": {"r²SCAN+rVV10": -4.5, "rev-vdW-DF2": -9.4, "rev-vdW-DF2 with spin–orbit coupling": -9.4, "optB86b-vdW": -9.0, "LDA": -17.3, "HSE06": -0.1}, "shear_mode_of_rigid_layers_per_cm": {"r²SCAN+rVV10": 15.3, "rev-vdW-DF2": 15.3, "optB86b-vdW": 15.5, "LDA": 16.3}, "breathing_mode_of_rigid_layers_per_cm": {"r²SCAN+rVV10": 27.4, "rev-vdW-DF2": 27.2, "optB86b-vdW": 27.6, "LDA": 27.3}, "gap_eV": {"r²SCAN+rVV10": 2.196, "rev-vdW-DF2": 1.665, "rev-vdW-DF2 with spin–orbit coupling": 1.651, "optB86b-vdW": 1.75, "LDA": 1.76, "HSE06": 2.676}, "valence_and_conduction_edges_against_the_vacuum_above_eV": {"r²SCAN+rVV10": [-5.848, -3.652], "rev-vdW-DF2": [-5.777, -4.113], "rev-vdW-DF2 with spin–orbit coupling": [-5.758, -4.108], "optB86b-vdW": [-5.749, -3.999], "LDA": [-5.735, -3.976], "HSE06": [-6.137, -3.461]}, "their_places": {"r²SCAN+rVV10": ["0.14 of the way from Γ to K, with 50% and 50% on the layers from the bottom", "M, with 52% and 48% on the layers from the bottom"], "rev-vdW-DF2 with spin–orbit coupling": ["0.14 of the way from Γ to K, with 50% and 50% on the layers from the bottom", "Γ, with 49% and 51% on the layers from the bottom"], "HSE06": ["0.14 of the way from Γ to K, with 50% and 50% on the layers from the bottom", "M, with 48% and 52% on the layers from the bottom"]}}, "bridge": {"sites": "midway between the hollows", "energy_over_the_first_hollow_meV_per_cell": {"r²SCAN+rVV10": 15.24, "LDA": 15.75, "HSE06-D3(BJ)": 21.17}, "spacing_A": {"r²SCAN+rVV10": 3.279, "LDA": 3.123}, "upward_force_left_on_the_upper_layer_eV_per_A_per_cell": {"HSE06-D3(BJ)": -0.061}}, "eclipsed": {"sites": "AbbA AbbA", "energy_over_the_first_hollow_meV_per_cell": {"r²SCAN+rVV10": 70.01, "optB86b-vdW": 72.75, "LDA": 59.09, "HSE06-D3(BJ)": 99.34}, "spacing_A": {"r²SCAN+rVV10": 3.839, "rev-vdW-DF2": 3.755, "optB86b-vdW": 3.746, "LDA": 3.738}, "upward_force_left_on_the_upper_layer_eV_per_A_per_cell": {"HSE06-D3(BJ)": -0.059}}}, "sliding_between_the_hollows": {"change_in_the_step_from_the_first_to_the_second_mV": {"r²SCAN+rVV10": 7.2, "rev-vdW-DF2": 17.4, "optB86b-vdW": 16.9, "LDA": 30.6, "HSE06-D3(BJ)": -0.8}, "half_the_change_in_polarisation_pC_per_m": {"r²SCAN+rVV10": 0.032, "rev-vdW-DF2": 0.077, "optB86b-vdW": 0.075, "LDA": 0.135, "HSE06-D3(BJ)": 0.004}, "methods_agree_on_that_change's_sign": "too small to tell in some", "barrier_from_the_lower_hollow_meV_per_cell": {"r²SCAN+rVV10": 15.24, "LDA": 15.75}, "barrier_from_the_lower_hollow_meV_per_A2": {"r²SCAN+rVV10": 1.311, "LDA": 1.388}, "largest_shear_stress_out_of_the_lower_hollow_MPa": {"r²SCAN+rVV10": 303.0, "optB86b-vdW": 317.0, "LDA": 341.0}}, "lone_wall_between_opposite_domains": {"model": "These are worked out from each method's sliding curve and the layer's stiffness, by the continuum Frenkel–Kontorova model of two flat sheets that share the strain, and not from a cell with a wall in it. A shear wall runs along the slip, and a tensile one across it. The width is the slip over its steepest gradient.", "layer's_C11_and_C12_N_per_m": {"r²SCAN+rVV10": [88.6, 21.9], "rev-vdW-DF2": [78.3, 17.7], "optB86b-vdW": [79.4, 18.2], "LDA": [86.5, 20.5]}, "shear_wall's_energy_eV_per_nm": {"r²SCAN+rVV10": 0.74, "rev-vdW-DF2": 0.707, "optB86b-vdW": 0.716, "LDA": 0.752}, "shear_wall's_width_nm": {"r²SCAN+rVV10": 4.22, "rev-vdW-DF2": 4.06, "optB86b-vdW": 4.02, "LDA": 4.03}, "tensile_wall's_energy_eV_per_nm": {"r²SCAN+rVV10": 1.206, "rev-vdW-DF2": 1.135, "optB86b-vdW": 1.154, "LDA": 1.218}, "tensile_wall's_width_nm": {"r²SCAN+rVV10": 6.87, "rev-vdW-DF2": 6.52, "optB86b-vdW": 6.47, "LDA": 6.52}}, "r²SCAN+rVV10_along_the_long_diagonal": {"shift_from_the_eclipsed_stacking_A": [0.0, 1.058, 2.115, 2.644, 3.173], "energy_meV_per_cell": [70.01, 44.51, 0.0, 8.65, 15.24], "spacing_A": [3.839, 3.549, 3.152, 3.221, 3.279], "potential's_step_mV": [0.0, -0.2, -3.6, -1.9, 0.0]}, "r²SCAN+rVV10_structure_in_the_first_hollow": {"cell_A": [[3.1732, -1.8321, 0.0], [3.1732, 1.8321, 0.0], [0.0, 0.0, 27.0]], "fractional_positions": {"Se": "0.0000 0.0000 0.2687; 0.3333 0.3333 0.7313", "Ga": "0.3333 0.3333 0.3132; 0.3333 0.3333 0.4033; 0.6667 0.6667 0.5967; 0.6667 0.6667 0.6868", "S": "0.0000 0.0000 0.4416; 0.3333 0.3333 0.5584"}}, "run_times": ["r²SCAN+rVV10 relaxation in VASP, 3 runs (4 atoms): 152 to 804 s each on 8 vCPUs (AMD EPYC, Intel Xeon).", "r²SCAN+rVV10 relaxation in VASP, 4 runs (4 to 8 atoms): 542 to 749 s each on 16 vCPUs (AMD EPYC).", "r²SCAN+rVV10 relaxation in VASP, 4 runs (8 atoms): 480 to 829 s each on 32 vCPUs (AMD EPYC, Intel Xeon).", "r²SCAN+rVV10 single point and bands in VASP (8 atoms): 300 s on 32 vCPUs (AMD EPYC).", "r²SCAN+rVV10 single points in VASP (8 atoms): 908 s on 16 vCPUs (AMD EPYC).", "rev-vdW-DF2 relaxation in VASP, 6 runs (4 to 8 atoms): 105 to 578 s each on 8 vCPUs (AMD EPYC, Intel Xeon).", "rev-vdW-DF2 relaxation in VASP, 3 runs (8 atoms): 328 to 467 s each on 16 vCPUs (AMD EPYC).", "rev-vdW-DF2 single point and bands in VASP (8 atoms): 162 s on 16 vCPUs (AMD EPYC).", "rev-vdW-DF2 single point and bands with spin–orbit coupling in VASP (8 atoms): 630 s on 32 vCPUs (AMD EPYC).", "rev-vdW-DF2 single points in VASP (8 atoms): 695 s on 8 vCPUs (AMD EPYC).", "optB86b-vdW relaxation in VASP, 6 runs (4 to 8 atoms): 99 to 419 s each on 8 vCPUs (AMD EPYC, Intel Xeon).", "optB86b-vdW relaxation in VASP, 3 runs (8 atoms): 363 to 405 s each on 16 vCPUs (AMD EPYC, Intel Xeon).", "optB86b-vdW single point and bands in VASP (8 atoms): 142 s on 16 vCPUs (AMD EPYC).", "optB86b-vdW single points in VASP (8 atoms): 1,062 s on 8 vCPUs (AMD EPYC).", "LDA relaxation in VASP, 6 runs (4 to 8 atoms): 103 to 344 s each on 8 vCPUs (AMD EPYC, Intel Xeon).", "LDA relaxation in VASP, 3 runs (8 atoms): 305 to 464 s each on 16 vCPUs (AMD EPYC).", "LDA single point and bands in VASP (8 atoms): 151 s on 16 vCPUs (AMD EPYC).", "LDA single points in VASP (8 atoms): 534 s on 8 vCPUs (Intel Xeon).", "HSE06-D3(BJ) single point in VASP, 3 runs (8 atoms): 1,323 to 2,516 s each on 32 vCPUs (AMD EPYC).", "r²SCAN+rVV10 single points with spin in VASP (8 atoms): 1,001 s on 16 vCPUs (Intel Xeon).", "r²SCAN+rVV10 single points of the layers, together and alone, in VASP (8 atoms): 385 s on 16 vCPUs (AMD EPYC)."]}